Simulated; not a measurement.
{"formula": "Ni4Rh3Ir2", "space_group": "C2/m", "property": "magnetic ground state among collinear orders", "method": {"name": "r²SCAN", "program": "dft", "known_error": "On metals of V to Ni other than oxides and halides in our tests, it told rightly whether a magnet has a net moment or is an antiferromagnet in 82 of 96, made strong magnets' net moments 14% too large on average, and gave moments to 13 of 22 that have no magnetic order. Its competing phases and elements may have used any of our builds. Put on one zero, their energies agreed within 0.13 meV per atom in nine of ten, but about one magnetic run in fifty ended in another state."}, "notes": ["The moments are spins alone, and a site's is that within a sphere whose radius is about 0.4 of its atom's shortest bond.", "A label such as Ni1 counts that element's sites, in the structure's order.", "The values with spin–orbit coupling rest on a further run, with no atom moved and the spins started along c. All the others leave it out.", "Moments that are too large can reverse the polarisation's sign, as they do in iron.", "In our tests r²SCAN made most magnetic metals' net moments too large, a few by over half. A weak moment can be several times too large, and even a large one may not be real.", "The magnetic orders were compared without spin–orbit coupling, which is strong on Rh, and can change which is lowest."], "caution": "Some of these results are doubtful; see the notes after them.", "values": {"magnetic_order": "ferromagnetic", "kind_of_order_is_decided_in_this_method": true, "net_moment_μB_per_formula_unit": 6.05, "magnetisation_T": 0.62, "site_moments_μB": {"Ni1": 0.89, "Ni2": 0.99, "Rh1": 0.45, "Rh2": 0.74, "Ir": 0.33}, "spin_polarisation_at_fermi_level_percent": -17, "with_spin_orbit": {"sizes_of_spin_moments_μB": {"Ni": {"from": 0.88, "to": 0.98}, "Rh": {"from": 0.45, "to": 0.72}, "Ir": 0.3}, "net_spin_moment_μB_per_formula_unit": 5.91}, "without_it_on_the_same_k_points": {"sizes_of_spin_moments_μB": {"Ni": {"from": 0.89, "to": 0.99}, "Rh": {"from": 0.47, "to": 0.74}, "Ir": 0.33}, "net_spin_moment_μB_per_formula_unit": 6.06}, "list_of_orders": [{"order": "parallel spins", "energy_meV_per_magnetic_atom": 0}, {"order": "spins opposed in half of the Ni1–Rh2 pairs at 2.54 Å, none of the Ni1–Ni1 pairs at 2.55 Å, none of the Ni2–Ni2 pairs at 2.60 Å, half of the Ni1–Ni2 pairs at 2.63 Å and none of the Ir–Rh2 pairs at 4.40 Å (0.2 to 0.7 μB on Rh and 0.2 μB on only half of the Ir)", "energy_meV_per_magnetic_atom": 27}, {"order": "spins opposed in none of the Ni1–Rh2 pairs at 2.54 Å, all of the Ni1–Ni1 pairs at 2.55 Å, none of the Ni2–Ni2 pairs at 2.60 Å and none of the Ni1–Ni2 pairs at 2.63 Å (0.4 to 1.0 μB on Ni, 0.5 μB on Rh and 0.1 μB on Ir)", "energy_meV_per_magnetic_atom": 31}, {"order": "spins opposed in all of the Ni1–Rh2 pairs at 2.54 Å, all of the Ni1–Ni1 pairs at 2.55 Å, all of the Ni2–Ni2 pairs at 2.60 Å, none of the Ni1–Ni2 pairs at 2.63 Å and all of the Ir–Rh2 pairs at 4.40 Å (0.3 μB on Rh)", "energy_meV_per_magnetic_atom": 35}]}, "structure": {"cell": {"a": 13.675, "b": 2.644, "c": 6.337, "beta": 90.08}, "sites": [["Ni", "4i", 0.2227, 0, 0.3386], ["Ni", "4i", 0.4439, 0, 0.6651], ["Rh", "2a", 0, 0, 0], ["Rh", "4i", 0.1113, 0, 0.6585], ["Ir", "4i", 0.3328, 0, 0.9932]], "relaxed_in": "r²SCAN", "starting_structure": "a calculated one from the Alexandria database"}, "ground_state": {"method": "r²SCAN", "program": "dft", "energy_above_hull_meV_per_atom": 55}, "notes_on_the_results": {"notes": ["By their coarse meshes of k-points, the list's energies can be several meV off.", "The polarisation is averaged over about 0.1 eV, and is negative since it favours the minority spin.", "This is the lowest state found from 38 collinear starts. The list's distances and energies, per magnetic atom, are from rougher runs with fewer k-points, on the structure relaxed from parallel spins. With the two compared states relaxed and with the full k-points, the best other state lies 24 meV per magnetic atom higher. The list leaves out further states, from +38 up. The atoms that count as magnetic here are all of the Ni and 2/3 of the Rh."]}}